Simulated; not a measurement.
{"formula": "Ba2ZnIn3Al4", "space_group": "P-4m2", "property": "relaxed structure and formation energy", "method": {"name": "r²SCAN", "program": "dft", "known_error": "On alloys and other crystals with few anions or none in our tests, it missed measured formation enthalpies by 0.05 eV per atom and volumes by 1.5% on average. Its competing phases and elements may have used any of our builds. Put on one zero, their energies agreed within 0.13 meV per atom in nine of ten, but about one magnetic run in fifty ended in another state."}, "notes": ["A learned potential took the relaxation's first steps, and DFT finished it. No distortion of lower symmetry was looked for, except any that an order of spins or orbitals brings, so the crystal may be unstable against one.", "The hull is built from a list of measured and predicted phases of these elements, in the same method. Most of those were relaxed by a learned potential and then loosely by DFT, which in a few left the potential's cell as it was.", "The states at the Fermi level are averaged over about 0.1 eV.", "A label such as In1 counts that element's sites, in the structure's order.", "Our list of phases has no other structure of this formula, so none was compared."], "values": {"formation_energy_eV_per_atom": -0.342, "energy_above_hull_meV_per_atom": 38, "cohesive_energy_eV_per_atom": 3.05, "band_gap_eV": 0.0, "states_at_fermi_level_per_eV_per_atom": 0.27, "unenhanced_sommerfeld_coefficient_mJ_per_K2_per_mol_of_atoms": 0.64, "density_g_per_cm3": 5.14, "volume_Å3_per_atom": 25.59, "magnetic_order": "none", "dimensions_of_bonding": 3, "is_polar": false, "nearest_neighbours_Å": {"In–Al": 2.76, "Zn–Al": 2.76, "Ba–Al": 3.6}, "neighbours": {"Ba": "8 Al (4 at 3.60 and 4 at 3.79 Å), 6 In (4 at 3.60 and 2 at 3.68 Å) and 2 Zn at 3.68 Å", "Zn": "4 Al at 2.76 Å, 4 In at 3.32 Å and 4 Ba at 3.68 Å [distorted cuboctahedron]", "In1": "4 Al at 2.76 Å, 4 Zn at 3.32 Å and 4 Ba at 3.68 Å [distorted cuboctahedron]", "In2": "5 Al (1 at 2.78 and 4 at 2.83 Å) and 4 Ba at 3.60 Å", "Al1 and Al2": "4 In at 2.83 Å, 4 Al at 3.32 Å and 4 Ba at 3.79 Å [distorted cuboctahedron]", "Al3": "2 Zn at 2.76 Å, 3 In (2 at 2.76 and 1 at 2.78 Å) and 4 Ba at 3.60 Å"}, "lowest_mixture_of_other_formulas": [{"formula": "BaAl4", "space_group": "I4/mmm", "share_of_atoms": 0.5, "formation_energy_eV_per_atom": -0.28, "structure_is_from": "the Materials Project"}, {"formula": "BaZnIn3", "space_group": "I4mm", "share_of_atoms": 0.5, "formation_energy_eV_per_atom": -0.479, "structure_is_from": "the Materials Project"}], "energy_above_that_mixture_meV_per_atom": 38}, "structure": {"cell": {"a": 4.691, "c": 11.629}, "sites": [["Ba", "2g", 0, 0.5, 0.2437], ["Zn", "1a", 0, 0, 0], ["In", "1b", 0.5, 0.5, 0], ["In", "2g", 0, 0.5, 0.6367], ["Al", "1c", 0.5, 0.5, 0.5], ["Al", "1d", 0, 0, 0.5], ["Al", "2g", 0, 0.5, 0.8755]], "relaxed_in": "r²SCAN", "before_relaxation": {"source": "a calculated one from the Alexandria database", "space_group": "P-4m2", "cell": {"a": 4.757, "c": 11.529}, "sites": [["Ba", "2g", 0, 0.5, 0.2461], ["Zn", "1a", 0, 0, 0], ["In", "1b", 0.5, 0.5, 0], ["In", "2g", 0, 0.5, 0.635], ["Al", "1c", 0.5, 0.5, 0.5], ["Al", "1d", 0, 0, 0.5], ["Al", "2g", 0, 0.5, 0.8758]]}}, "notes_on_the_results": {"notes": ["The formation energy is relative to bcc Ba, hcp Zn, tetragonal In and fcc Al.", "No moments survive from a start with parallel spins."]}, "run_times": {"relaxation_and_ground_state": ["The learned potential PET-MAD, first guess at the structure, which DFT may not use (10 atoms): 11 s on 4 vCPUs (AMD EPYC).", "r²SCAN single point, 4 runs (10 atoms): from 10 s (128 k-points, light settings) to 18 s (128 k-points, spin-polarised, light settings) on 4 vCPUs (AMD EPYC), summing to 57 s.", "r²SCAN relaxation (10 atoms, 144 k-points, 4 steps): 19 s on 4 vCPUs (AMD EPYC).", "r²SCAN single point with band energies (10 atoms, 196 k-points, bands at 101 k-points): 14 s on 16 vCPUs (AMD EPYC).", "Together these used 9.5 vCPU-minutes."]}}